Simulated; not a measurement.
{"series": "Ti(CH3)2(Cp)* → Ti(CH3)(Cp)* + CH3* (Cp is cyclopentadienyl, C5H5), on the clean faces of conductors", "what_changes": "the face", "about": "These values are gathered from the members' own records, and the series may have further members that aren't given here. A pair of members is compared in the methods that have both. The methods disagree on it if two put it in opposite orders, each by more than any stated margin, and it's otherwise too close to tell if one is within that margin. Signs are counted likewise. A percentage is null where the mean size is within the margin. Agreement between methods doesn't show that they're right.", "quantities": [{"quantity": "the reaction's energy, in eV", "methods_and_checks": ["Plane-wave PAW DFT. rev-vdW-DF2 made the structures and vibrations, from starts that learned potentials proposed, and r²SCAN+rVV10, optB88-vdW and RPBE are single points on those structures. optB88-vdW is close kin to rev-vdW-DF2, so their agreement shows little, and RPBE has no dispersion, so it binds large fragments too weakly. A star marks what is adsorbed. Each fragment is alone in its cell on a clean face, where a film that grows is crowded and rough. Energies are electronic, with no zero-point energy unless they say so. Against 9 binding energies of H, O and small molecules on Ru, Rh and Ir, derived from measurements, the mean absolute error was 0.33 eV (29% of the mean size) in rev-vdW-DF2, 0.49 (43%) in r²SCAN+rVV10, 0.33 (29%) in optB88-vdW and 0.29 (25%) in RPBE. In rev-vdW-DF2, all of them were too strong. RPBE's error is mostly that of NH₃ and two alkanes, which it binds too weakly or not at all. In rev-vdW-DF2, 7 differences between them of over 0.2 eV (0.61 on average) were 25% off, and 100% had the right sign. So rev-vdW-DF2 missed our pass mark (0.2 eV and 25%, with differences under 50% off and 85% right in sign). Trends between faces are barely tested. No measured case had a halogen, a precursor or a large ligand, or was on Mo or a compound. In all 26 whole reactions that were checked against tabulated enthalpies (of metal halides, carbonyls and RuO₄), all four methods put the way from the gaseous precursor to the film too far uphill, by a mean 1.6 to 1.9 eV a molecule (47% to 57% of the mean size). Their spread doesn't show this error, and how it's shared among the steps is unknown."], "members": [{"member": "Al₃Ti(110)", "note": "Ti(CH3)2(Cp)* has a moment in r²SCAN+rVV10 that differs from rev-vdW-DF2's by over 2 μB, so that energy may include the slab's own magnetism.", "rev-vdW-DF2": -0.08, "r²SCAN+rVV10": 0.11, "optB88-vdW": -0.08, "RPBE": -0.2}, {"member": "C49-TiSi₂(021)", "rev-vdW-DF2": -1.31, "r²SCAN+rVV10": -1.38, "optB88-vdW": -1.2, "RPBE": -1.14}, {"member": "C54-TiSi₂(111)", "rev-vdW-DF2": -0.59, "r²SCAN+rVV10": -0.62, "optB88-vdW": -0.47, "RPBE": -0.4}, {"member": "C54-TiSi₂(131)", "rev-vdW-DF2": -0.47, "r²SCAN+rVV10": -0.5, "optB88-vdW": -0.48, "RPBE": -0.57}, {"member": "TiN(100)", "rev-vdW-DF2": 0.66, "r²SCAN+rVV10": 0.56, "optB88-vdW": 0.59, "RPBE": 0.4}, {"member": "TiSi(210)", "rev-vdW-DF2": -0.21, "r²SCAN+rVV10": -0.2, "optB88-vdW": -0.14, "RPBE": -0.25}, {"member": "Ti₅Si₃(0001)", "note": "Ti(CH3)2(Cp)* has no spin in r²SCAN+rVV10, which would make the slab a stronger magnet. Its energy includes rev-vdW-DF2's change with spin less the clean slab's, of -0.02 eV. Ti(CH3)2(Cp)* had the program's warning on its electronic state: unconfirmed state. Ti(CH3)(Cp)* has no spin in r²SCAN+rVV10, which would make the slab a stronger magnet. Its energy includes rev-vdW-DF2's change with spin less the clean slab's, of -0.03 eV. Ti(CH3)(Cp)* had the program's warning on its electronic state: unconfirmed state. CH3* has no spin in r²SCAN+rVV10, which would make the slab a stronger magnet. Its energy includes rev-vdW-DF2's change with spin less the clean slab's, of -0.03 eV. CH3* had the program's warning on its electronic state: unconfirmed state.", "rev-vdW-DF2": -0.91, "r²SCAN+rVV10": -0.93, "optB88-vdW": -0.85, "RPBE": -0.77}], "agreement": {"margin": 0.05, "all methods but RPBE": {"on_each_member's_sign": {"agree": 6, "disagree": 1}, "on_each_pair's_order": {"agree": 20, "disagree": 0, "too_close_to_tell": 1}}, "all methods": {"on_each_member's_sign": {"agree": 6, "disagree": 1}, "on_each_pair's_order": {"agree": 19, "disagree": 1, "too_close_to_tell": 1}}, "r²SCAN+rVV10 against rev-vdW-DF2": {"on_each_member's_sign": {"agree": 6, "disagree": 1}, "on_each_pair's_order": {"agree": 21, "disagree": 0}, "mean_difference": -0.00714, "mean_absolute_difference_as_percent_of_the_mean_size": 10.6, "mean_absolute_difference_in_changes_between_members_as_percent_of_their_mean_size": 13.1}, "optB88-vdW against rev-vdW-DF2": {"on_each_member's_sign": {"agree": 7, "disagree": 0}, "on_each_pair's_order": {"agree": 20, "disagree": 0, "too_close_to_tell": 1}, "mean_difference": 0.04, "mean_absolute_difference_as_percent_of_the_mean_size": 10.4, "mean_absolute_difference_in_changes_between_members_as_percent_of_their_mean_size": 11.1}, "RPBE against rev-vdW-DF2": {"on_each_member's_sign": {"agree": 7, "disagree": 0}, "on_each_pair's_order": {"agree": 19, "disagree": 1, "too_close_to_tell": 1}, "mean_difference": -0.00286, "mean_absolute_difference_as_percent_of_the_mean_size": 24.1, "mean_absolute_difference_in_changes_between_members_as_percent_of_their_mean_size": 27.3}}}, {"quantity": "the barrier, as the rise from the reactants to the highest of them, the top and the products, in eV", "methods_and_checks": ["Plane-wave PAW DFT. rev-vdW-DF2 made the structures and vibrations, from starts that learned potentials proposed, and r²SCAN+rVV10, optB88-vdW and RPBE are single points on those structures. optB88-vdW is close kin to rev-vdW-DF2, so their agreement shows little, and RPBE has no dispersion, so it binds large fragments too weakly. A star marks what is adsorbed. Each fragment is alone in its cell on a clean face, where a film that grows is crowded and rough. Energies are electronic, with no zero-point energy unless they say so. Against 15 barriers of small molecules on Ru, Rh, Ir and NiAl, derived from measurements (three are those of functionals that match molecular beams, one of them RPBE), the mean absolute error was 0.41 eV (46% of the mean size) in rev-vdW-DF2, 0.50 (55%) in r²SCAN+rVV10, 0.35 (39%) in optB88-vdW and 0.16 (18%) in RPBE. On average rev-vdW-DF2 put the 7 from the gas 0.56 eV (77%) too low, the 5 splittings on the surface 0.29 eV (31%) too low and the 3 recombinations 0.28 eV (22%) too high. In rev-vdW-DF2, 29 differences between them of over 0.2 eV (0.87 on average) were 58% off, and 86% had the right sign. So rev-vdW-DF2 missed our pass mark (0.2 eV and 25%, with differences under 50% off and 85% right in sign). RPBE met it. Trends between faces are barely tested. No measured case had a halogen, a precursor or a large ligand, or was on Mo or a silicide. In all 26 whole reactions that were checked against tabulated enthalpies (of metal halides, carbonyls and RuO₄), all four methods put the way from the gaseous precursor to the film too far uphill, by a mean 1.6 to 1.9 eV a molecule (47% to 57% of the mean size). Their spread doesn't show this error, and how it's shared among the steps is unknown."]}]}